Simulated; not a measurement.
{"formula": "Y5ScAs6", "space_group": "C2/m", "property": "band gap", "method": {"name": "HSE06, without phonons or spin–orbit coupling", "program": "dft", "known_error": "In our tests HSE06 closed several narrow gaps, of up to 0.3 eV, and an optical one of 0.75 eV. A zero can also be false where the real crystal has a lower symmetry."}, "values": {"band_gap_eV": 0.0}, "structure": {"cell": {"a": 7.069, "b": 12.244, "c": 7.068, "beta": 109.49}, "sites": [["Y", "2a", 0, 0, 0], ["Y", "4g", 0, 0.3319, 0], ["Y", "4h", 0, 0.1662, 0.5], ["Sc", "2d", 0, 0.5, 0.5], ["As", "4i", 0.2565, 0, 0.7458], ["As", "8j", 0.2444, 0.3371, 0.7449]], "relaxed_in": "r²SCAN", "starting_structure": "a calculated one from the Alexandria database"}, "ground_state": {"method": "r²SCAN", "program": "dft", "energy_above_hull_meV_per_atom": 15, "band_gap_eV": 0.0, "magnetic_order": "none"}, "notes_on_the_results": {"notes": ["The valence and conduction bands overlap, by at least 0.57 eV."]}, "run_times": {"this_property": ["HSE06 single point with band energies (12 atoms, 4×4×4 k-mesh, bands at 3 k-points): 37 s on 16 vCPUs (AMD EPYC)."]}}